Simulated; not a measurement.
{"series": "HCOOH* → HCOO* + H*, on the clean faces of conductors", "what_changes": "the face", "about": "These values are gathered from the members' own records, and the series may have further members that aren't given here. A pair of members is compared in the methods that have both. The methods disagree on it if two put it in opposite orders, each by more than any stated margin, and it's otherwise too close to tell if one is within that margin. Signs are counted likewise. A percentage is null where the mean size is within the margin. Agreement between methods doesn't show that they're right.", "quantities": [{"quantity": "the reaction's energy, in eV", "methods_and_checks": ["Plane-wave PAW DFT. rev-vdW-DF2 made the structures and vibrations, from starts that learned potentials proposed, and r²SCAN+rVV10, optB88-vdW and RPBE are single points on those structures. optB88-vdW is close kin to rev-vdW-DF2, so their agreement shows little, and RPBE has no dispersion, so it binds large fragments too weakly. A star marks what is adsorbed. Each fragment is alone in its cell on a clean face, where a film that grows is crowded and rough. Energies are electronic, with no zero-point energy unless they say so. Against 9 binding energies of H, O and small molecules on Ru, Rh and Ir, derived from measurements, the mean absolute error was 0.33 eV (29% of the mean size) in rev-vdW-DF2, 0.49 (43%) in r²SCAN+rVV10, 0.33 (29%) in optB88-vdW and 0.29 (25%) in RPBE. In rev-vdW-DF2, all of them were too strong. RPBE's error is mostly that of NH₃ and two alkanes, which it binds too weakly or not at all. In rev-vdW-DF2, 7 differences between them of over 0.2 eV (0.61 on average) were 25% off, and 100% had the right sign. So rev-vdW-DF2 missed our pass mark (0.2 eV and 25%, with differences under 50% off and 85% right in sign). Trends between faces are barely tested. No measured case had a halogen, a precursor or a large ligand, or was on Mo or a compound."], "members": [{"member": "Co(0001)", "rev-vdW-DF2": -0.85, "r²SCAN+rVV10": -0.94, "optB88-vdW": -0.87, "RPBE": -0.61}, {"member": "Cu(111)", "rev-vdW-DF2": -0.37, "r²SCAN+rVV10": -0.61, "optB88-vdW": -0.38, "RPBE": -0.16}, {"member": "Ir(100)", "rev-vdW-DF2": -0.8, "r²SCAN+rVV10": -0.95, "optB88-vdW": -0.8, "RPBE": -0.62}, {"member": "Ir(111)", "rev-vdW-DF2": -0.62, "r²SCAN+rVV10": -0.78, "optB88-vdW": -0.63, "RPBE": -0.43}, {"member": "Ir(211)", "rev-vdW-DF2": -1.2, "r²SCAN+rVV10": -1.36, "optB88-vdW": -1.18, "RPBE": -1.13}, {"member": "Mo(110)", "rev-vdW-DF2": -1.14, "r²SCAN+rVV10": -1.24, "optB88-vdW": -1.11, "RPBE": -1.06}, {"member": "Mo(111)", "rev-vdW-DF2": -1.06, "r²SCAN+rVV10": -1.19, "optB88-vdW": -1.1, "RPBE": -1.08}, {"member": "Mo(321)", "rev-vdW-DF2": -1.4, "r²SCAN+rVV10": -1.49, "optB88-vdW": -1.49, "RPBE": -1.48}, {"member": "Ni(111)", "rev-vdW-DF2": -0.71, "r²SCAN+rVV10": -1.0, "optB88-vdW": -0.73, "RPBE": -0.52}, {"member": "Pt(111)", "rev-vdW-DF2": -0.11, "r²SCAN+rVV10": -0.3, "optB88-vdW": -0.06, "RPBE": 0.12}, {"member": "Rh(100)", "rev-vdW-DF2": -0.68, "r²SCAN+rVV10": -0.82, "optB88-vdW": -0.69, "RPBE": -0.5}, {"member": "Rh(111)", "rev-vdW-DF2": -0.62, "r²SCAN+rVV10": -0.79, "optB88-vdW": -0.61, "RPBE": -0.42}, {"member": "Rh(211)", "rev-vdW-DF2": -0.83, "r²SCAN+rVV10": -0.97, "optB88-vdW": -0.83, "RPBE": -0.75}, {"member": "Ru(0001)", "rev-vdW-DF2": -1.07, "r²SCAN+rVV10": -1.23, "optB88-vdW": -1.06, "RPBE": -0.86}, {"member": "Ru(10-11)", "rev-vdW-DF2": -1.04, "r²SCAN+rVV10": -1.08, "optB88-vdW": -1.08, "RPBE": -1.32}, {"member": "Ru(10-15)", "rev-vdW-DF2": -1.26, "r²SCAN+rVV10": -1.32, "optB88-vdW": -1.31, "RPBE": -1.34}, {"member": "W(110)", "rev-vdW-DF2": -1.09, "r²SCAN+rVV10": -1.24, "optB88-vdW": -1.06, "RPBE": -1.0}], "agreement": {"margin": 0.05, "all methods but RPBE": {"on_each_member's_sign": {"agree": 17, "disagree": 0}, "on_each_pair's_order": {"agree": 115, "disagree": 1, "too_close_to_tell": 20}}, "all methods": {"on_each_member's_sign": {"agree": 16, "disagree": 1}, "on_each_pair's_order": {"agree": 112, "disagree": 6, "too_close_to_tell": 18}}, "r²SCAN+rVV10 against rev-vdW-DF2": {"on_each_member's_sign": {"agree": 17, "disagree": 0}, "on_each_pair's_order": {"agree": 116, "disagree": 1, "too_close_to_tell": 19}, "mean_difference": -0.145, "mean_absolute_difference_as_percent_of_the_mean_size": 16.6, "mean_absolute_difference_in_changes_between_members_as_percent_of_their_mean_size": 17.8}, "optB88-vdW against rev-vdW-DF2": {"on_each_member's_sign": {"agree": 17, "disagree": 0}, "on_each_pair's_order": {"agree": 121, "disagree": 0, "too_close_to_tell": 15}, "mean_difference": -0.00824, "mean_absolute_difference_as_percent_of_the_mean_size": 3.0, "mean_absolute_difference_in_changes_between_members_as_percent_of_their_mean_size": 10.1}, "RPBE against rev-vdW-DF2": {"on_each_member's_sign": {"agree": 16, "disagree": 1}, "on_each_pair's_order": {"agree": 119, "disagree": 2, "too_close_to_tell": 15}, "mean_difference": 0.0994, "mean_absolute_difference_as_percent_of_the_mean_size": 17.6, "mean_absolute_difference_in_changes_between_members_as_percent_of_their_mean_size": 39.8}}}, {"quantity": "the barrier, as the rise from the reactants to the highest of them, the top and the products, in eV", "methods_and_checks": ["Plane-wave PAW DFT. rev-vdW-DF2 made the structures and vibrations, from starts that learned potentials proposed, and r²SCAN+rVV10, optB88-vdW and RPBE are single points on those structures. optB88-vdW is close kin to rev-vdW-DF2, so their agreement shows little, and RPBE has no dispersion, so it binds large fragments too weakly. A star marks what is adsorbed. Each fragment is alone in its cell on a clean face, where a film that grows is crowded and rough. Energies are electronic, with no zero-point energy unless they say so. Against 15 barriers of small molecules on Ru, Rh, Ir and NiAl, derived from measurements (three are those of functionals that match molecular beams, one of them RPBE), the mean absolute error was 0.41 eV (46% of the mean size) in rev-vdW-DF2, 0.50 (55%) in r²SCAN+rVV10, 0.35 (39%) in optB88-vdW and 0.16 (18%) in RPBE. On average rev-vdW-DF2 put the 7 from the gas 0.56 eV (77%) too low, the 5 splittings on the surface 0.29 eV (31%) too low and the 3 recombinations 0.28 eV (22%) too high. In rev-vdW-DF2, 29 differences between them of over 0.2 eV (0.87 on average) were 58% off, and 86% had the right sign. So rev-vdW-DF2 missed our pass mark (0.2 eV and 25%, with differences under 50% off and 85% right in sign). RPBE met it. Trends between faces are barely tested. No measured case had a halogen, a precursor or a large ligand, or was on Mo or a silicide."], "members": [{"member": "Co(0001)", "rev-vdW-DF2": 0.36, "r²SCAN+rVV10": 0.41, "optB88-vdW": 0.37, "RPBE": 0.47}, {"member": "Cu(111)", "rev-vdW-DF2": 0.62, "r²SCAN+rVV10": 0.58, "optB88-vdW": 0.63, "RPBE": 0.73}, {"member": "Ir(100)", "rev-vdW-DF2": 0.33, "r²SCAN+rVV10": 0.35, "optB88-vdW": 0.3, "RPBE": 0.32}, {"member": "Ir(111)", "rev-vdW-DF2": 0.39, "r²SCAN+rVV10": 0.41, "optB88-vdW": 0.37, "RPBE": 0.43}, {"member": "Ir(211)", "rev-vdW-DF2": 0.24, "r²SCAN+rVV10": 0.28, "optB88-vdW": 0.24, "RPBE": 0.2}, {"member": "Mo(110)", "rev-vdW-DF2": 0.6, "r²SCAN+rVV10": 0.62, "optB88-vdW": 0.68, "RPBE": 0.6}, {"member": "Mo(111)", "rev-vdW-DF2": 0.5, "r²SCAN+rVV10": 0.52, "optB88-vdW": 0.6, "RPBE": 0.61}, {"member": "Mo(321)", "rev-vdW-DF2": 0.6, "r²SCAN+rVV10": 0.63, "optB88-vdW": 0.69, "RPBE": 1.07}, {"member": "Ni(111)", "rev-vdW-DF2": 0.37, "r²SCAN+rVV10": 0.38, "optB88-vdW": 0.38, "RPBE": 0.45}, {"member": "Pt(111)", "rev-vdW-DF2": 0.52, "r²SCAN+rVV10": 0.5, "optB88-vdW": 0.52, "RPBE": 0.61}, {"member": "Rh(100)", "rev-vdW-DF2": 0.4, "r²SCAN+rVV10": 0.41, "optB88-vdW": 0.41, "RPBE": 0.46}, {"member": "Rh(111)", "rev-vdW-DF2": 0.4, "r²SCAN+rVV10": 0.4, "optB88-vdW": 0.41, "RPBE": 0.46}, {"member": "Rh(211)", "rev-vdW-DF2": 0.37, "r²SCAN+rVV10": 0.32, "optB88-vdW": 0.38, "RPBE": 0.57}, {"member": "Ru(0001)", "rev-vdW-DF2": 0.31, "r²SCAN+rVV10": 0.32, "optB88-vdW": 0.33, "RPBE": 0.39}, {"member": "Ru(10-11)", "rev-vdW-DF2": 0.43, "r²SCAN+rVV10": 0.55, "optB88-vdW": 0.4, "RPBE": 0.07}, {"member": "Ru(10-15)", "rev-vdW-DF2": 0.47, "r²SCAN+rVV10": 0.6, "optB88-vdW": 0.44, "RPBE": 0.38}, {"member": "W(110)", "rev-vdW-DF2": 0.69, "r²SCAN+rVV10": 0.67, "optB88-vdW": 0.79, "RPBE": 0.67}], "agreement": {"margin": 0.05, "all methods but RPBE": {"on_each_member's_sign": {"agree": 17, "disagree": 0}, "on_each_pair's_order": {"agree": 86, "disagree": 2, "too_close_to_tell": 48}}, "all methods": {"on_each_member's_sign": {"agree": 17, "disagree": 0}, "on_each_pair's_order": {"agree": 72, "disagree": 23, "too_close_to_tell": 41}}, "r²SCAN+rVV10 against rev-vdW-DF2": {"on_each_member's_sign": {"agree": 17, "disagree": 0}, "on_each_pair's_order": {"agree": 94, "disagree": 0, "too_close_to_tell": 42}, "mean_difference": 0.0206, "mean_absolute_difference_as_percent_of_the_mean_size": 8.0, "mean_absolute_difference_in_changes_between_members_as_percent_of_their_mean_size": 35.4}, "optB88-vdW against rev-vdW-DF2": {"on_each_member's_sign": {"agree": 17, "disagree": 0}, "on_each_pair's_order": {"agree": 97, "disagree": 0, "too_close_to_tell": 39}, "mean_difference": 0.02, "mean_absolute_difference_as_percent_of_the_mean_size": 7.4, "mean_absolute_difference_in_changes_between_members_as_percent_of_their_mean_size": 33.6}, "RPBE against rev-vdW-DF2": {"on_each_member's_sign": {"agree": 17, "disagree": 0}, "on_each_pair's_order": {"agree": 85, "disagree": 13, "too_close_to_tell": 38}, "mean_difference": 0.0524, "mean_absolute_difference_as_percent_of_the_mean_size": 25.4, "mean_absolute_difference_in_changes_between_members_as_percent_of_their_mean_size": 113.3}}}]}